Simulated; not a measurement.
{"formula": "SrNpBr6", "space_group": "C2/m", "property": "relaxed structure and formation energy", "method": {"name": "r²SCAN+rVV10", "program": "dft", "known_error": "On compounds of Pa to Cm in our tests, with or without rVV10, it missed over 50 measured formation enthalpies by 0.07 to 0.08 eV per atom and 147 volumes by 2.2% on average."}, "notes": ["A learned potential took the relaxation's first steps, and DFT finished it. No distortion of lower symmetry was looked for, except any that an order of spins or orbitals brings, so the crystal may be unstable against one.", "The values with spin–orbit coupling rest on a further run, with no atom moved and the spins started along c. All the others leave it out. With Pa to Cm we haven't tested the coupling's effect on the formation energy against measurement, and it can differ much between functionals and between programs.", "The hull is built from a list of measured and predicted phases of these elements, in the same method. Most of those were relaxed by a learned potential and then loosely by DFT, which in a few left the potential's cell as it was.", "In our tests the cohesive energies of Th to Cm missed by up to 1 eV per atom.", "A label such as Br1 counts that element's sites, in the structure's order.", "Our list of phases has no other structure of this formula, so none was compared.", "A partly filled 5f shell has several states in r²SCAN, and a calculation can end in one that is up to 0.1 eV per atom above the lowest, with another gap and another ranking of the magnetic orders.", "The moments on neptunium are the spins alone, without the orbital moment, which opposes the spin and is usually as large or larger. The real moments on neptunium, and their order, may be quite different, or they may vanish.", "Neptunium has no stable isotope, so this crystal is radioactive.", "r²SCAN+rVV10 can choose the wrong magnetic order, or give one to a crystal that really has none."], "caution": "Some of these results are doubtful; see the notes after them.", "structure": {"cell": {"a": 7.274, "b": 11.57, "c": 7.13, "beta": 106.11}, "sites": [["Sr", "2a", 0, 0, 0], ["Np", "2d", 0, 0.5, 0.5], ["Br", "4i", 0.2415, 0, 0.7173], ["Br", "8j", 0.2147, 0.3327, 0.7424]], "relaxed_in": "r²SCAN+rVV10", "before_relaxation": {"source": "a calculated one from the Alexandria database", "space_group": "C2/m", "cell": {"a": 7.352, "b": 12.934, "c": 7.277, "beta": 106.14}, "sites": [["Sr", "2a", 0, 0, 0], ["Np", "2d", 0, 0.5, 0.5], ["Br", "4i", 0.2554, 0, 0.7282], ["Br", "8j", 0.222, 0.3501, 0.7335]]}}, "values": {"formation_energy_eV_per_atom": -1.891, "energy_above_hull_meV_per_atom": 17, "cohesive_energy_eV_per_atom": 3.86, "band_gap_eV": 1.5, "gap_is_direct": false, "least_direct_gap_eV": 1.58, "density_g_per_cm3": 4.63, "volume_Å3_per_atom": 36.03, "magnetic_order": "ferromagnetic", "kind_of_order_is_decided_in_this_method": false, "net_moment_μB_per_formula_unit": 3.0, "formation_energy_with_spin_orbit_eV_per_atom": -1.886, "band_gap_with_spin_orbit_eV": 1.47, "dimensions_of_bonding": 2, "is_polar": false, "nearest_neighbours_Å": {"Np–Br": 2.75, "Sr–Br": 3.02}, "neighbours": {"Sr": "6 Br (2 at 3.02 and 4 at 3.05 Å) [SrBr₆ octahedron, angles 79 to 101°]", "Np": "6 Br (2 at 2.75 and 4 at 2.77 Å) [NpBr₆ octahedron]", "Br1": "1 Np at 2.75 Å and 1 Sr at 3.02 Å", "Br2": "1 Np at 2.77 Å and 1 Sr at 3.05 Å"}, "lowest_mixture_of_other_formulas": [{"formula": "NpBr4", "space_group": "I4_1/a", "share_of_atoms": 0.625, "formation_energy_eV_per_atom": -1.599, "structure_is_by_analogy": true}, {"formula": "SrBr2", "space_group": "P4/n", "share_of_atoms": 0.375, "formation_energy_eV_per_atom": -2.424, "structure_is_from": "the Materials Project"}], "energy_above_that_mixture_meV_per_atom": 17}, "notes_on_the_results": {"notes": ["Another state ties with parallel spins, which are shown by convention.", "Through its 6 Br, Sr shares edges with 2 Np, and corners with 2 Np. Through its 6 Br, Np shares edges with 2 Sr, and corners with 2 Sr.", "The strongest bonds, judged by their lengths, form layers, and the shortest contact between those is Br–Br at 3.86 Å.", "The formation energy is relative to fcc Sr (ferromagnetic in r²SCAN+rVV10, unlike the real metal; the moments lower that metal by about 8 meV per Sr atom), α-Np and solid Br₂.", "The magnetic order is undecided, since the lowest states are too close to rank with confidence.", "The gap depends on the order: in r²SCAN+rVV10 and on the same k-points, another state, with opposed spins and no net moment, has a gap that is 0.12 eV wider.", "The band gap is indirect, from the zone-boundary point k = (0, 1, 0.5) to the zone-boundary point k = (0, 0, 0.5). Both edges of the gap belong to the majority spin. The least direct gap within one spin lies at the zone-boundary point k = (0, 1, 0.5). r²SCAN puts the filled 5f levels of neptunium too high and the empty ones too low, so the real gap may be much wider than r²SCAN's, as it was by 1.5 to 2 eV in our tests of three dioxides. Here k is in the reciprocal axes of the conventional cell."]}, "run_times": {"relaxation_and_ground_state": ["The learned potential PET-OMat, first guess at the structure, which DFT may not use (8 atoms): 7 s on 4 vCPUs (AMD EPYC).", "r²SCAN+rVV10 single point, 12 runs: from 30 s (8 atoms, 30 k-points, light settings) to 2.2 min (8 atoms, 30 k-points, spin-polarised) on 4 vCPUs (Intel Xeon), summing to 11 min.", "r²SCAN+rVV10 single point, 14 runs (spin-polarised, light settings): from 20 s (16 atoms, 21 k-points) to 8.7 min (32 atoms, 16 k-points) on 16 vCPUs, summing to 21 min.", "r²SCAN+rVV10 relaxation, 7 runs (spin-polarised): from 50 s (8 atoms, 150 k-points, 2 steps) to 14 min (16 atoms, 18 k-points, 12 steps) on 16 vCPUs (Intel Xeon), summing to 23 min.", "r²SCAN+rVV10 single point with band energies, 2 runs (8 atoms, 180 k-points, spin-polarised): 41 s (bands at 10 k-points) and 67 s (bands at 80 k-points) on 16 vCPUs (Intel Xeon).", "r²SCAN+rVV10 single point with band energies (8 atoms, 3×3×3 k-mesh, bands at 16 k-points, spin-polarised): 2.2 min on 4 vCPUs (Intel Xeon).", "r²SCAN+rVV10+SOC single point with band energies (8 atoms, 3×3×3 k-mesh, bands at 16 k-points): 82 s on 16 vCPUs (Intel Xeon).", "Together these used 13 vCPU-hours."]}}